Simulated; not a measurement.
{"material": "β-Al₀.₅In₀.₂₅Ga₁.₂₅O₃/β-Ga₂O₃ on β-Al₁.₂₅In₀.₂₅Ga₀.₅O₃(−201)", "family": "junctions of β-Ga₂O₃'s alloys", "design": {"substrate": "beta-Al1.25In0.25Ga0.5O3", "face": "-201", "first": "beta-Al0.5In0.25Ga1.25O3", "second": "beta-Ga2O3"}, "junction": "β-Al₀.₅In₀.₂₅Ga₁.₂₅O₃/β-Ga₂O₃ on β-Al₁.₂₅In₀.₂₅Ga₀.₅O₃(−201)", "structure": "β-gallia", "substrate": "β-Al₁.₂₅In₀.₂₅Ga₀.₅O₃", "face": "(−201)", "method": {"program": "dft", "version": "0.2.0 for most permittivities and relaxations of superlattices", "settings": "PAW at 520 eV. Each layer is relaxed in r²SCAN as a strained bulk crystal. Its band edges are those of a dielectric-dependent hybrid, which is PBE0 with its share of exact exchange set once to the inverse of the layer's electronic permittivity in r²SCAN. r²SCAN adds the shifts from a finer k-mesh and from spin–orbit coupling. The potentials at the atoms of an r²SCAN superlattice line up the two layers, whose middles are held while the interfaces relax, and the barriers are the mean of its two interfaces'."}, "check_against_measurements": {"summary": "The barrier for electrons was compared with 10 measured junctions of β-(Al,Ga)₂O₃ on β-Ga₂O₃ (Bhuiyan et al., 2020, 2021 and 2023; Wakabayashi et al., 2018), each a valence offset from photoemission plus measured gaps, with up to 52% Al, which was rounded to eighths. Its mean error was 0.07 eV in a value and 0.12 eV in a change between two junctions, but nine of the ten come from one laboratory and are uncertain by 0.15 to 0.2 eV, and four are on (100), which isn't offered here since its calculated value depends by up to 0.2 eV on where the alloy's cell is cut. The barrier for holes, on which the type of alignment rests, failed its check, and the face's effect, alloys with In or more Al, other substrates and the gaps are unchecked.", "properties": {"barrier for electrons": {"bar": "met", "least_change_taken_as_resolved": "0.2 eV"}}, "failed": {"barrier for holes": "an error in a change of 0.133 eV, against a bar of 0.06 and 0.125 for predicting no change"}}, "warnings": "An alloy is one small ordered cell, the interfaces are undoped, and the atoms don't vibrate. Whether a layer could be grown, or would relax its strain, separate or take another structure, is untested.", "definitions": "The barrier for electrons is the second layer's conduction edge less the first's, and that for holes is the first's valence edge less the second's. Of the four methods, the last is the result, and the only one that the check against measurements speaks of. The substrate only sets the lattice in the plane. Strain is positive under tension, against a lattice that in an alloy is interpolated linearly between calculated ones.", "barriers_from_the_first_layer_into_the_second_eV": {"r²SCAN": {"electrons": -0.247, "holes": 0.23}, "HSE06": {"electrons": -0.202, "holes": 0.242}, "dielectric-dependent hybrid": {"electrons": -0.249, "holes": 0.161}, "that hybrid with spin–orbit coupling": {"electrons": -0.249, "holes": 0.161}}, "calculated_alignment": "staggered (type II)", "layers": [{"material": "β-Al₀.₅In₀.₂₅Ga₁.₂₅O₃", "is_an_ordered_model_of_an_alloy": true, "strains_along_the_cell_vectors_in_the_plane_percent": [-1.39, -1.6], "principal_strains_in_the_plane_percent": [-1.6, -1.39], "strain_along_the_growth_percent": 1.23, "mean_bonds_A": {"In–O": 2.125, "Al–O": 1.944, "Ga–O": 1.985, "Ga–O in tetrahedra": 1.84}, "electronic_permittivity_r2scan": 3.59, "share_of_exact_exchange": 0.279, "orbitals_of_the_edges_r2scan": {"valence": {"O 2p": 0.977, "Ga 4p": 0.007, "Ga 3d": 0.005}, "conduction": {"O 2s": 0.295, "O 2p": 0.068, "In 5s": 0.135, "Al 3s": 0.073, "Ga 4s": 0.41, "Ga 4p": 0.011}}, "gap_eV": {"r²SCAN": 3.11, "HSE06": 4.217, "dielectric-dependent hybrid": 5.24, "that hybrid with spin–orbit coupling": 5.242}, "structure_before_relaxing_A": {"symbols": ["O", "O", "O", "O", "O", "O", "O", "O", "O", "O", "O", "O", "In", "Al", "Ga", "Al", "Ga", "Ga", "Ga", "Ga"], "cell": [[14.651088, 0.0, 0.0], [0.0, 3.005, 0.0], [3.465121, 0.0, 4.734242]], "positions": [[3.28657, 0.0, 1.027331], [10.612114, 1.5025, 1.027331], [12.995985, 0.0, 1.041533], [5.670441, 1.5025, 1.041533], [8.185197, 0.0, 1.254574], [15.510741, 1.5025, 1.254574], [9.931013, 0.0, 3.479668], [2.605468, 1.5025, 3.479668], [5.120224, 0.0, 3.692709], [12.445768, 1.5025, 3.692709], [14.82964, 0.0, 3.706912], [7.504096, 1.5025, 3.706912], [5.002161, 0.0, 0.028405], [12.327705, 1.5025, 0.028405], [13.114049, 0.0, 4.705837], [5.788505, 1.5025, 4.705837], [14.666562, 0.0, 1.822683], [7.341018, 1.5025, 1.822683], [3.449647, 0.0, 2.911559], [10.775192, 1.5025, 2.911559]]}, "structure_after_relaxing_A": {"symbols": ["O", "O", "O", "O", "O", "O", "O", "O", "O", "O", "O", "O", "In", "Al", "Ga", "Al", "Ga", "Ga", "Ga", "Ga"], "cell": [[14.651088, 0.0, 0.0], [0.0, 3.005, 0.0], [3.430858, 0.0, 4.749382]], "positions": [[3.096891, 0.0, 1.064511], [10.701235, 1.5025, 0.957245], [12.964507, 0.0, 0.982489], [5.693238, 1.5025, 1.252838], [8.252982, 0.0, 1.250485], [15.453061, 1.5025, 1.249953], [10.056535, 0.0, 3.395624], [2.519764, 1.5025, 3.529833], [4.980442, 0.0, 3.827063], [12.519846, 1.5025, 3.671503], [14.869447, 0.0, 3.712575], [7.301452, 1.5025, 3.706874], [5.005935, 0.0, 0.009007], [12.35374, 1.5025, -0.02958], [13.150556, 0.0, 4.71536], [5.614982, 1.5025, 4.771235], [14.598707, 0.0, 1.845344], [7.389094, 1.5025, 1.859768], [3.377264, 0.0, 2.923219], [10.919791, 1.5025, 2.798475]]}}, {"material": "β-Ga₂O₃", "is_an_ordered_model_of_an_alloy": false, "strains_along_the_cell_vectors_in_the_plane_percent": [-0.58, -1.12], "principal_strains_in_the_plane_percent": [-1.12, -0.58], "strain_along_the_growth_percent": 0.64, "mean_bonds_A": {"Ga–O": 1.989, "Ga–O in tetrahedra": 1.84}, "electronic_permittivity_r2scan": 3.76, "share_of_exact_exchange": 0.266, "orbitals_of_the_edges_r2scan": {"valence": {"O 2p": 0.987, "Ga 3d": 0.007}, "conduction": {"O 2s": 0.321, "O 2p": 0.009, "Ga 4s": 0.655, "Ga 4p": 0.015}}, "gap_eV": {"r²SCAN": 3.093, "HSE06": 4.257, "dielectric-dependent hybrid": 5.153, "that hybrid with spin–orbit coupling": 5.153}, "structure_before_relaxing_A": {"symbols": ["O", "O", "O", "O", "O", "O", "O", "O", "O", "O", "O", "O", "Ga", "Ga", "Ga", "Ga", "Ga", "Ga", "Ga", "Ga"], "cell": [[14.651088, 0.0, 0.0], [0.0, 3.005, 0.0], [3.444226, 0.0, 4.714805]], "positions": [[3.282035, 0.0, 1.023113], [10.607579, 1.5025, 1.023113], [12.991388, 0.0, 1.037257], [5.665844, 1.5025, 1.037257], [8.17966, 0.0, 1.249423], [15.505204, 1.5025, 1.249423], [9.915654, 0.0, 3.465382], [2.59011, 1.5025, 3.465382], [5.103926, 0.0, 3.677548], [12.42947, 1.5025, 3.677548], [14.813279, 0.0, 3.691692], [7.487735, 1.5025, 3.691692], [5.002035, 0.0, 0.028289], [12.32758, 1.5025, 0.028289], [13.093279, 0.0, 4.686516], [5.767734, 1.5025, 4.686516], [14.658517, 0.0, 1.8152], [7.332973, 1.5025, 1.8152], [3.436797, 0.0, 2.899605], [10.762341, 1.5025, 2.899605]]}, "structure_after_relaxing_A": {"symbols": ["O", "O", "O", "O", "O", "O", "O", "O", "O", "O", "O", "O", "Ga", "Ga", "Ga", "Ga", "Ga", "Ga", "Ga", "Ga"], "cell": [[14.651088, 0.0, 0.0], [0.0, 3.005, 0.0], [3.400942, 0.0, 4.720759]], "positions": [[3.272348, 0.0, 1.020855], [10.597893, 1.5025, 1.020855], [12.982793, 0.0, 1.045993], [5.657249, 1.5025, 1.045993], [8.168448, 0.0, 1.245513], [15.493992, 1.5025, 1.245513], [9.883582, 0.0, 3.475247], [2.558038, 1.5025, 3.475247], [5.069237, 0.0, 3.674766], [12.394781, 1.5025, 3.674766], [14.779681, 0.0, 3.699905], [7.454137, 1.5025, 3.699905], [5.014171, 0.0, 0.010832], [12.339715, 1.5025, 0.010832], [13.037859, 0.0, 4.709928], [5.712315, 1.5025, 4.709928], [14.631822, 0.0, 1.841004], [7.306278, 1.5025, 1.841004], [3.420208, 0.0, 2.879755], [10.745752, 1.5025, 2.879755]]}}], "superlattice": {"thicknesses_A": {"β-Al₀.₅In₀.₂₅Ga₁.₂₅O₃": 14.2, "β-Ga₂O₃": 14.2}, "atoms_held": [1, 4, 7, 10, 13, 16, 19, 22, 25, 28, 31, 34, 37, 40, 43, 46, 49, 52, 55, 58, 61, 64, 67, 70, 73, 76, 79, 82, 85, 88, 91, 94, 97, 100, 103, 106, 109, 112, 115, 118], "structure_before_relaxing_A": {"symbols": ["O", "O", "O", "O", "O", "O", "O", "O", "O", "O", "O", "O", "O", "O", "O", "O", "O", "O", "O", "O", "O", "O", "O", "O", "O", "O", "O", "O", "O", "O", "O", "O", "O", "O", "O", "O", "In", "In", "In", "Al", "Al", "Al", "Ga", "Ga", "Ga", "Al", "Al", "Al", "Ga", "Ga", "Ga", "Ga", "Ga", "Ga", "Ga", "Ga", "Ga", "Ga", "Ga", "Ga", "O", "O", "O", "O", "O", "O", "O", "O", "O", "O", "O", "O", "O", "O", "O", "O", "O", "O", "O", "O", "O", "O", "O", "O", "O", "O", "O", "O", "O", "O", "O", "O", "O", "O", "O", "O", "Ga", "Ga", "Ga", "Ga", "Ga", "Ga", "Ga", "Ga", "Ga", "Ga", "Ga", "Ga", "Ga", "Ga", "Ga", "Ga", "Ga", "Ga", "Ga", "Ga", "Ga", "Ga", "Ga", "Ga"], "cell": [[14.651088, 0.0, 0.0], [0.0, 3.005, 0.0], [5.844312, 0.0, 28.410423]], "positions": [[3.096891, 0.0, 1.064511], [6.527749, 0.0, 5.813893], [9.958607, 0.0, 10.563275], [10.701235, 1.5025, 0.957245], [14.132093, 1.5025, 5.706627], [2.911863, 1.5025, 10.456009], [12.964507, 0.0, 0.982489], [1.744277, 0.0, 5.731871], [5.175135, 0.0, 10.481253], [5.693238, 1.5025, 1.252838], [9.124096, 1.5025, 6.00222], [12.554954, 1.5025, 10.751602], [8.252982, 0.0, 1.250485], [11.68384, 0.0, 5.999867], [15.114698, 0.0, 10.749249], [0.801973, 1.5025, 1.249953], [4.232831, 1.5025, 5.999335], [7.663689, 1.5025, 10.748717], [10.056535, 0.0, 3.395624], [13.487393, 0.0, 8.145006], [16.918251, 0.0, 12.894388], [2.519764, 1.5025, 3.529833], [5.950622, 1.5025, 8.279215], [9.38148, 1.5025, 13.028597], [4.980442, 0.0, 3.827063], [8.4113, 0.0, 8.576445], [11.842158, 0.0, 13.325827], [12.519846, 1.5025, 3.671503], [15.950704, 1.5025, 8.420885], [4.730474, 1.5025, 13.170267], [14.869447, 0.0, 3.712575], [3.649217, 0.0, 8.461957], [7.080075, 0.0, 13.211339], [7.301452, 1.5025, 3.706874], [10.73231, 1.5025, 8.456256], [14.163168, 1.5025, 13.205638], [5.005935, 0.0, 0.009007], [8.436793, 0.0, 4.758389], [11.867651, 0.0, 9.507771], [18.198052, 1.5025, 28.380843], [1.13351, 1.5025, 4.719802], [4.564368, 1.5025, 9.469184], [13.150556, 0.0, 4.71536], [16.581414, 0.0, 9.464742], [5.361184, 0.0, 14.214124], [5.614982, 1.5025, 4.771235], [9.04584, 1.5025, 9.520617], [12.476698, 1.5025, 14.269999], [14.598707, 0.0, 1.845344], [3.378477, 0.0, 6.594726], [6.809335, 0.0, 11.344108], [7.389094, 1.5025, 1.859768], [10.819952, 1.5025, 6.60915], [14.25081, 1.5025, 11.358532], [3.377264, 0.0, 2.923219], [6.808122, 0.0, 7.672601], [10.23898, 0.0, 12.421983], [10.919791, 1.5025, 2.798475], [14.350649, 1.5025, 7.547857], [3.130419, 1.5025, 12.297239], [13.564922, 0.0, 15.269001], [16.965864, 0.0, 19.98976], [5.715718, 0.0, 24.710519], [6.239379, 1.5025, 15.269001], [9.640321, 1.5025, 19.98976], [13.041263, 1.5025, 24.710519], [8.624279, 0.0, 15.294139], [12.025221, 0.0, 20.014898], [15.426163, 0.0, 24.735657], [15.949823, 1.5025, 15.294139], [4.699677, 1.5025, 20.014898], [8.100619, 1.5025, 24.735657], [3.809934, 0.0, 15.493659], [7.210876, 0.0, 20.214418], [10.611818, 0.0, 24.935177], [11.135478, 1.5025, 15.493659], [14.53642, 1.5025, 20.214418], [17.937362, 1.5025, 24.935177], [5.525068, 0.0, 17.723393], [8.92601, 0.0, 22.444152], [12.326952, 0.0, 27.164911], [12.850612, 1.5025, 17.723393], [16.251554, 1.5025, 22.444152], [19.652496, 1.5025, 27.164911], [15.361811, 0.0, 17.922912], [18.762753, 0.0, 22.643671], [7.512607, 0.0, 27.36443], [8.036267, 1.5025, 17.922912], [11.437209, 1.5025, 22.643671], [14.838151, 1.5025, 27.36443], [10.421167, 0.0, 17.948051], [13.822109, 0.0, 22.66881], [17.223051, 0.0, 27.389569], [17.746711, 1.5025, 17.948051], [6.496565, 1.5025, 22.66881], [9.897507, 1.5025, 27.389569], [15.306745, 0.0, 14.258978], [4.056599, 0.0, 18.979737], [7.457541, 0.0, 23.700496], [7.981201, 1.5025, 14.258978], [11.382143, 1.5025, 18.979737], [14.783085, 1.5025, 23.700496], [8.679345, 0.0, 18.958074], [12.080287, 0.0, 23.678833], [15.481229, 0.0, 28.399592], [16.004889, 1.5025, 18.958074], [19.405831, 1.5025, 23.678833], [8.155685, 1.5025, 28.399592], [10.273308, 0.0, 16.08915], [13.67425, 0.0, 20.809909], [17.075192, 0.0, 25.530668], [17.598852, 1.5025, 16.08915], [6.348706, 1.5025, 20.809909], [9.749648, 1.5025, 25.530668], [13.712782, 0.0, 17.127901], [17.113724, 0.0, 21.84866], [5.863578, 0.0, 26.569419], [6.387238, 1.5025, 17.127901], [9.78818, 1.5025, 21.84866], [13.189122, 1.5025, 26.569419]]}, "structure_after_relaxing_A": {"symbols": ["O", "O", "O", "O", "O", "O", "O", "O", "O", "O", "O", "O", "O", "O", "O", "O", "O", "O", "O", "O", "O", "O", "O", "O", "O", "O", "O", "O", "O", "O", "O", "O", "O", "O", "O", "O", "In", "In", "In", "Al", "Al", "Al", "Ga", "Ga", "Ga", "Al", "Al", "Al", "Ga", "Ga", "Ga", "Ga", "Ga", "Ga", "Ga", "Ga", "Ga", "Ga", "Ga", "Ga", "O", "O", "O", "O", "O", "O", "O", "O", "O", "O", "O", "O", "O", "O", "O", "O", "O", "O", "O", "O", "O", "O", "O", "O", "O", "O", "O", "O", "O", "O", "O", "O", "O", "O", "O", "O", "Ga", "Ga", "Ga", "Ga", "Ga", "Ga", "Ga", "Ga", "Ga", "Ga", "Ga", "Ga", "Ga", "Ga", "Ga", "Ga", "Ga", "Ga", "Ga", "Ga", "Ga", "Ga", "Ga", "Ga"], "cell": [[14.651088, 0.0, 0.0], [0.0, 3.005, 0.0], [5.844312, 0.0, 28.410423]], "positions": [[3.137806, 0.0, 1.097289], [6.527749, 0.0, 5.813893], [9.971269, 0.0, 10.556225], [10.709898, 1.5025, 0.971004], [14.132093, 1.5025, 5.706627], [2.8963, 1.5025, 10.495682], [12.96083, 0.0, 0.989501], [1.744277, 0.0, 5.731871], [5.182987, 0.0, 10.464145], [5.694427, 1.5025, 1.25216], [9.124096, 1.5025, 6.00222], [12.574965, 1.5025, 10.774991], [8.263874, 0.0, 1.275365], [11.68384, 0.0, 5.999867], [15.102338, 0.0, 10.731521], [0.754341, 1.5025, 1.278753], [4.232831, 1.5025, 5.999335], [7.673487, 1.5025, 10.759793], [10.069151, 0.0, 3.410778], [13.487393, 0.0, 8.145006], [16.740302, 0.0, 12.961518], [2.518381, 1.5025, 3.532186], [5.950622, 1.5025, 8.279215], [9.439523, 1.5025, 13.009616], [4.993195, 0.0, 3.837575], [8.4113, 0.0, 8.576445], [11.921945, 0.0, 13.294836], [12.536734, 1.5025, 3.666096], [15.950704, 1.5025, 8.420885], [4.613027, 1.5025, 13.182892], [14.872075, 0.0, 3.730434], [3.649217, 0.0, 8.461957], [6.990856, 0.0, 13.205551], [7.30279, 1.5025, 3.711643], [10.73231, 1.5025, 8.456256], [14.291092, 1.5025, 13.257312], [5.017422, 0.0, -0.003083], [8.436793, 0.0, 4.758389], [11.883028, 0.0, 9.520918], [18.205255, 1.5025, 28.397087], [1.13351, 1.5025, 4.719802], [4.563073, 1.5025, 9.488545], [13.150909, 0.0, 4.731836], [16.581414, 0.0, 9.464742], [5.270914, 0.0, 14.219433], [5.624683, 1.5025, 4.784902], [9.04584, 1.5025, 9.520617], [12.578951, 1.5025, 14.227609], [14.568388, 0.0, 1.885334], [3.378477, 0.0, 6.594726], [6.803604, 0.0, 11.332945], [7.38537, 1.5025, 1.864944], [10.819952, 1.5025, 6.60915], [14.27857, 1.5025, 11.398699], [3.391892, 0.0, 2.953449], [6.808122, 0.0, 7.672601], [10.297856, 0.0, 12.408278], [10.9259, 1.5025, 2.812434], [14.350649, 1.5025, 7.547857], [2.976332, 1.5025, 12.36785], [13.517176, 0.0, 15.239899], [16.965864, 0.0, 19.98976], [5.700051, 0.0, 24.719152], [6.229323, 1.5025, 15.258078], [9.640321, 1.5025, 19.98976], [13.055237, 1.5025, 24.6738], [8.62894, 0.0, 15.284345], [12.025221, 0.0, 20.014898], [15.414145, 0.0, 24.755151], [15.939656, 1.5025, 15.287572], [4.699677, 1.5025, 20.014898], [8.07857, 1.5025, 24.714586], [3.796489, 0.0, 15.475474], [7.210876, 0.0, 20.214418], [10.622484, 0.0, 24.947803], [11.18014, 1.5025, 15.474156], [14.53642, 1.5025, 20.214418], [17.9231, 1.5025, 24.922172], [5.516568, 0.0, 17.71439], [8.92601, 0.0, 22.444152], [12.504759, 0.0, 27.102019], [12.854629, 1.5025, 17.7252], [16.251554, 1.5025, 22.444152], [19.59043, 1.5025, 27.183519], [15.349717, 0.0, 17.910711], [18.762753, 0.0, 22.643671], [7.42493, 0.0, 27.406098], [8.023294, 1.5025, 17.925406], [11.437209, 1.5025, 22.643671], [14.954061, 1.5025, 27.357333], [10.420634, 0.0, 17.931446], [13.822109, 0.0, 22.66881], [17.307716, 0.0, 27.395746], [17.741014, 1.5025, 17.942816], [6.496565, 1.5025, 22.66881], [9.758077, 1.5025, 27.330068], [15.281051, 0.0, 14.264273], [4.056599, 0.0, 18.979737], [7.441424, 0.0, 23.686496], [7.972595, 1.5025, 14.241041], [11.382143, 1.5025, 18.979737], [14.78753, 1.5025, 23.680102], [8.68039, 0.0, 18.942563], [12.080287, 0.0, 23.678833], [15.568771, 0.0, 28.399208], [15.995247, 1.5025, 18.943179], [19.405831, 1.5025, 23.678833], [8.047458, 1.5025, 28.446879], [10.297818, 0.0, 16.053868], [13.67425, 0.0, 20.809909], [17.076402, 0.0, 25.542626], [17.593113, 1.5025, 16.081736], [6.348706, 1.5025, 20.809909], [9.7229, 1.5025, 25.482679], [13.697288, 0.0, 17.099879], [17.113724, 0.0, 21.84866], [5.800995, 0.0, 26.58343], [6.381159, 1.5025, 17.115689], [9.78818, 1.5025, 21.84866], [13.344828, 1.5025, 26.499315]]}}, "run_times": ["r²SCAN relaxation of a strained layer in the DFT code, 2 runs (20 atoms): 15 to 42 s each on 16 vCPUs (AMD EPYC).", "r²SCAN bands and permittivity of a strained layer in the DFT code, 2 runs (20 atoms): 40 to 77 s each on 16 vCPUs (AMD EPYC).", "r²SCAN, HSE06, dielectric-dependent hybrid and spin–orbit levels of a strained layer in the DFT code, 2 runs (20 atoms): 45 to 48 s each on 16 vCPUs (AMD EPYC, Intel Xeon).", "r²SCAN relaxation of the superlattice (120 atoms): 85 s on 16 vCPUs (AMD EPYC)."]}